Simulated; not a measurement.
{"formula": "IrAsTe", "space_group": "P2_1/c", "property": "spin–orbit splittings at the band edges", "method": {"name": "r²SCAN with spin–orbit coupling", "program": "dft", "known_error": "In our tests on 11 semiconductors with no atom heavier than tellurium, r²SCAN's split-off energies were typically 5% under the measured ones (in Carrier and Wei, arXiv:cond-mat/0403409), while its gaps are usually too narrow, and its spin splittings have had only one test against measurement (Sakano et al., arXiv:1205.3005)."}, "notes": ["The bands, and so the gap, were made self-consistent with spin–orbit coupling, with no atom moved.", "The crystal has an inversion, which with time reversal keeps every level twofold, so no band's spins are split.", "Coordinates of k are in the reciprocal axes of the conventional cell."], "caution": "Some of these results are doubtful; see the notes after them.", "structure": {"cell": {"a": 6.434, "b": 6.204, "c": 6.414, "beta": 104.33}, "sites": [["Ir", "4e", 0.2358, 0.0129, 0.2457], ["As", "4e", 0.134, 0.1303, 0.8641], ["Te", "4e", 0.3481, 0.624, 0.1519]], "relaxed_in": "r²SCAN", "starting_structure": "a calculated one from the Alexandria database"}, "values": {"r²SCAN_gap_without_the_coupling_eV": 0.32, "r²SCAN_gap_with_the_coupling_eV": 0.26, "valence_top_at": "near k = (0.36, 0, −0.36)", "conduction_bottom_at": "zone-boundary point k = (0.5, 0.5, −0.5)", "valence_spin_splitting_meV": 0, "valence_spin_splitting_coefficient_α_eV_Å": 0, "conduction_spin_splitting_meV": 0, "conduction_spin_splitting_coefficient_α_eV_Å": 0}, "ground_state": {"method": "r²SCAN", "program": "dft", "energy_above_hull_meV_per_atom": 7, "magnetic_order": "none"}, "notes_on_the_results": {"notes": ["In so narrow a gap the coupling may have inverted the bands, which this calculation doesn't check.", "Without the coupling, neither edge is a threefold level that lies clear of the other bands, so no split-off energy is given.", "The remaining notes are on the crystal's structure and ground state.", "The crystal lies 7 meV per atom above another structure of this formula, one from the Materials Project in space group P2_13.", "In r²SCAN, a gap as narrow as this crystal's is often half the real one, or less."]}, "run_times": {"this_property": ["r²SCAN+SOC single point with band energies (12 atoms, 72 k-points, with a search for the band edges over many further k-points): 16 s on 16 vCPUs (AMD EPYC)."]}}